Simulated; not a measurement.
{"formula": "PrP3O9·3H2O", "space_group": "P-6", "property": "band gap", "method": {"name": "HSE06, without phonons or spin–orbit coupling", "program": "our DFT code"}, "notes": ["Real 4f levels can lie within the gap, and absorb light below it.", "The remaining notes are on the crystal's structure and ground state.", "Pr is calculated as trivalent, with its 4f electrons held in the core, so their moment and levels are left out. Its PAW file is pslibrary's, regenerated with an added f projector that was set by agreement with VASP.", "Pr's filled 4f level can really lie above the anions' bands, and narrow the gap greatly. Pr₂O₃'s measured optical gap is 3.9 eV (quoted by Boust et al., arXiv:2110.00400), while in our test HSE06 gave 5.3 with Pr's 4f shell frozen."], "structure": {"cell": {"a": 6.672, "c": 6.137}, "sites": [["Pr", "1a", 0, 0, 0], ["H", "6l", 0.0402, 0.4929, 0.1242], ["P", "3k", 0.386, 0.279, 0.5], ["O", "3j", 0.0325, 0.3999, 0], ["O", "3k", 0.476, 0.0974, 0.5], ["O", "6l", 0.2668, 0.2617, 0.2905]], "relaxed_in": "r²SCAN", "starting_structure": "a calculated one from the Materials Project"}, "values": {"band_gap_eV": 7.36, "gap_type": "indirect", "valence_top_at": "M", "conduction_bottom_at": "Γ", "least_direct_gap_eV": 7.64, "least_direct_gap_at": "Γ"}, "ground_state": {"method": "r²SCAN", "program": "our DFT code", "energy_above_hull_meV_per_atom": 30, "band_gap_eV": 6.14, "magnetic_order_without_4f_moments": "none"}, "notes_on_the_results": {"on_the_method": {"known_error": "In our tests on 19 crystals other than halides to which it gave over 6 eV, HSE06 missed the measured gap, mostly an edge of absorption, by 0.65 eV on average, and was usually too narrow."}}, "run_times": {"this_property": ["Our DFT code, HSE06 single point with band energies (22 atoms, 3×3×3 k-mesh, bands at 4 k-points): 47 s on 16 vCPUs (AMD EPYC)."]}}